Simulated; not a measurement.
{"formula": "V3Mn2Al2", "space_group": "R-3m", "property": "magnetocrystalline anisotropy and orbital moments", "method": {"name": "r²SCAN with spin–orbit coupling, in the projected form, by second variation, summed by tetrahedra", "program": "dft", "known_error": "On 20 ferromagnetic metals in our tests, given their measured structures and orders, it had the measured easy direction for 16 and the anisotropy constant within a factor of two for 10, but another order can reverse its sign. r²SCAN has no unique form for spins that can tilt. On 60 random magnets with small cells, in the DFT code but with smearing, older PAW data and coarser k-meshes, the spin–orbit part in its multicollinear form, which we trust less, differed from the projected form's by a median of 21%, and had the other sign for 6. In the projected form, second variation came within 10% of self-consistent runs for 56 of the 58 of those that had both."}, "notes": ["The anisotropy is for 0 K, and includes the dipolar energy. We haven't tested the orbital moments against measurements.", "The remaining notes are on the crystal's structure and ground state.", "r²SCAN can give a metal moments that are too large, or that the real one lacks, and can choose the wrong order.", "r²SCAN's large moments on V made several metals' volumes over 5% too large in our tests."], "structure": {"cell": {"a": 4.261, "c": 18.21}, "sites": [["V", "3a", 0, 0, 0], ["V", "6c", 0, 0, 0.1487], ["Mn", "6c", 0, 0, 0.2856], ["Al", "6c", 0, 0, 0.4269]], "relaxed_in": "r²SCAN", "starting_structure": "a calculated one from the Alexandria database"}, "values": {"anisotropy_constant_MJ_per_m3": -0.52, "anisotropy_energy_meV_per_magnetic_atom": -0.062, "easy_plane_at_right_angles_to": "c", "direction_is_clear_of_the_k_point_error": true, "orbital_moments_μB": {"spins along c": {"V1": -0.023, "V2": -0.01, "Mn": 0.009}, "spins along a": {"V1": -0.021, "V2": -0.015, "Mn": 0.014}}}, "ground_state": {"method": "r²SCAN", "program": "dft", "energy_above_hull_meV_per_atom": null, "magnetic_order": "antiferromagnetic"}, "notes_on_the_results": {"notes": ["In the calculated order, spins are opposed in all of the Mn–V2 pairs at 2.49 Å and in all of the V2–V2 pairs at 2.55 Å. An element's sites are numbered as they come in the structure. The real crystal's pattern can be another.", "Spin–orbit coupling is added to the collinear state by second variation. In r²SCAN the spin moments within atomic spheres are V1 ±1.80, V2 ±1.38, Mn ±2.81, Al ±0.03 μB. The magnetic atoms are taken to be those of V1, V2 and Mn.", "The spins lie in the plane at right angles to c. Along c they cost 0.062 meV per magnetic atom more, so K = −0.52 MJ/m³, to within about 0.01 from the k-points and how they are summed.", "In meV per magnetic atom, the energy along a less that along c is made of −0.047 from spin–orbit coupling in second variation with smearing, −0.001 from removing the smearing and −0.014 from the dipolar fields between the atoms (without a sample's shape). Half the change in each element's spin–orbit energy is V −0.005, Mn −0.042, Al −0.001. That splits what two elements cause together equally between them, and would add up to the first part if second order were exact.", "Orbital moments are means over a site's atoms, projected on orthogonalised (Löwdin) atomic orbitals, in second variation, and positive where parallel to the atom's spin.", "The dipolar part is summed over the spin density of the run without spin–orbit coupling. It leaves out each atom's field on itself, taking an atom to be all the points that lie nearest to it. With touching spheres as the atoms, it would be −0.015 meV per magnetic atom, in place of −0.014.", "In its projected form, r²SCAN sees the spin density only along the direction that is being tested, so a tilt of the spins away from that direction has no exchange field.", "The finest k-mesh has 1,568 points. The directions' energies are summed on it by tetrahedra, which have no smearing but converge more slowly with the k-mesh. The density, the spin and orbital moments and the elements' shares have a Gaussian smearing of 0.1 eV. The PAW data and the cutoff, of 528 eV, are the defaults of the DFT code.", "The remaining notes are on the crystal's structure and ground state.", "The energy above the hull isn't given."]}, "run_times": {"this_property": ["r²SCAN single point (14 atoms, 196 k-points, spin-polarised): 15 s on 4 vCPUs (Intel Xeon).", "NumPy and SciPy, dipolar sum over the spin density: 5 s on 4 vCPUs (Intel Xeon).", "r²SCAN single point with force-theorem magnetic anisotropy, continued from the converged state, 2 runs (14 atoms, 196 k-points, spin-polarised): 44 s and 3.1 min (1,568-point k-mesh for the non-self-consistent bands) on 4 vCPUs (Intel Xeon).", "Together these used 17 vCPU-minutes."]}}